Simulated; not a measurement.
{"formula": "FeV2(PO4)3", "space_group": "P-1", "property": "effective masses", "method": {"name": "r²SCAN+U without spin–orbit coupling or phonons, as the bare bands' conductivity masses, averaged over each edge's carriers at 300 K", "program": "The DFT code and BoltzTraP2 26.3.1"}, "notes": ["A carrier's mass is the harmonic mean over directions.", "The distance to the next band is the least at one k-point, among the states within 0.1 eV of the edge.", "A density-of-states mass is that of one band with both spins which would hold as many carriers.", "The moments are held in their order, which a real crystal may have lost at 300 K. Another order, even of nearly the same energy, can halve or double a heavy mass.", "These masses can depend strongly on the U, and with the same U two codes differed by a quarter in one of our tests. Real carriers in such a crystal may hop as small polarons, which are left out.", "Coordinates of k are in the reciprocal axes of the conventional cell.", "The remaining notes are on the crystal's structure and ground state.", "In our tests on oxides, the gap in r²SCAN with a U missed measured ones by 0.5 eV on average, and was about as often too wide as too narrow.", "r²SCAN+U can choose the wrong magnetic order, or give one to a crystal that really has none.", "With a U, an order of the d orbitals can distort a crystal far more than it really does."], "caution": "Some of these results are doubtful; see the notes after them.", "structure": {"cell": {"a": 8.398, "b": 8.428, "c": 8.514, "alpha": 60.48, "beta": 60.77, "gamma": 60.94}, "sites": [["Fe", "1a", 0, 0, 0], ["Fe", "1h", 0.5, 0.5, 0.5], ["V", "2i", 0.1429, 0.14, 0.1394], ["V", "2i", 0.3549, 0.357, 0.3569], ["P", "2i", 0.0419, 0.7497, 0.4584], ["P", "2i", 0.2514, 0.5402, 0.9574], ["P", "2i", 0.4588, 0.042, 0.7478], ["O", "2i", 0.0038, 0.8061, 0.6179], ["O", "2i", 0.0506, 0.9128, 0.2639], ["O", "2i", 0.0915, 0.7367, 0.9448], ["O", "2i", 0.1185, 0.3201, 0.5008], ["O", "2i", 0.1913, 0.3827, 0.9871], ["O", "2i", 0.2404, 0.5882, 0.4337], ["O", "2i", 0.2613, 0.0512, 0.9057], ["O", "2i", 0.3176, 0.493, 0.1189], ["O", "2i", 0.3856, 0.9926, 0.1869], ["O", "2i", 0.4173, 0.5608, 0.7627], ["O", "2i", 0.4416, 0.2409, 0.5843], ["O", "2i", 0.4938, 0.1172, 0.3223]], "relaxed_in": "r²SCAN+U (U = 2.5 eV on Fe and 1 eV on V)", "starting_structure": "a calculated one from the Materials Project"}, "values": {"electron_mass_mₑ": 15, "electron_masses_by_direction_mₑ": {"at 19° from the normal to the ab plane": 12, "at 19° from a": 16, "at 23° from the normal to the ac plane": 21}, "electron_density_of_states_mass_mₑ": 9.2, "effective_density_of_conduction_states_at_300_K_per_cm3": 7e+20, "conduction_bottom_at": "zone-boundary point k = (0.5, 0, 0.5)", "distance_to_the_next_conduction_band_of_its_spin_eV": 0.0, "distance_to_the_conduction_bottom_of_the_other_spin_eV": 1.03, "hole_mass_mₑ": 5.0, "hole_masses_by_direction_mₑ": {"at 20° from c": 2.6, "at 12° from [10−1]": 5.8, "at 5° from the normal to the ac plane": 20}, "hole_density_of_states_mass_mₑ": 4.1, "effective_density_of_valence_states_at_300_K_per_cm3": 2.1e+20, "valence_top_at": "near k = (0.46, 0.16, 0.55)", "distance_to_the_next_valence_band_of_its_spin_eV": 0.09, "distance_to_the_valence_top_of_the_other_spin_eV": 0.61}, "ground_state": {"method": "r²SCAN+U", "program": "dft", "energy_above_hull_meV_per_atom": 21, "magnetic_order": "ferromagnetic"}, "notes_on_the_results": {"notes": ["The valence band comes within 0.02 eV of its top at the zone-boundary point k = (0.5, 0, 0.5) too.", "HSE06 puts the conduction bottom at zone-boundary point k = (0, 0.5, 0.5), so the electrons' masses may differ from these.", "HSE06 puts the valence top at zone-boundary point k = (0.5, 0, 0.5), so the holes' masses may differ from these.", "The gap of these bands, 0.24 eV, is well under HSE06's, 1.40, but HSE06 can overstate the gaps of such compounds, so either may be the nearer.", "The real crystal may be a metal, without these band edges.", "The remaining notes are on the crystal's structure and ground state.", "The crystal's relaxation began in space group R-3c with 36 atoms in the primitive cell, and didn't keep that symmetry."], "on_the_method": {"known_error": "We have no test on magnets or on bands as narrow as its electrons' and holes', whose masses depend strongly on the functional and the U, and whose real carriers often hop as small polarons."}}, "run_times": {"this_property": ["r²SCAN+U single point with band energies, 6 runs (36 atoms, 160 k-points, spin-polarised): from 85 s (bands at 1 k-point) to 3.4 min (bands at 320 k-points) on 16 vCPUs (AMD EPYC), summing to 15 min.", "BoltzTraP2, band interpolation and Boltzmann transport (36 atoms, 8 bands, 475 irreducible k-points): 5 s on 4 vCPUs (Intel Xeon).", "Together these used 4.0 vCPU-hours."]}}